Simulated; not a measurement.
{"formula": "FePS3", "space_group": "C2/m", "property": "the optical frequencies, with the atoms that move in each", "method": {"name": "lattice dynamics at Γ, starting from the crystal as relaxed in optB88-vdW", "program": "VASP 6.6.1", "run_in": "optB88-vdW", "as_run": ["VASP calculated the vibrations at Γ from displacements in optB88-vdW, for the relaxed crystal."], "in_general": "The harmonic frequencies at the zone centre of the primitive cell are calculated in the ground state's own method and magnetic order, for a metal or an insulator. They leave out the longitudinal shift, anharmonicity and the rest of the zone, so they can't show that a crystal is stable. Against 15 or more crystals' measurements, r²SCAN's and HSE06's highest frequency was typically 2 or 3% off, more if soft. Our DFT code gives the force constants, or VASP the forces on displaced atoms, from which our own scripts take them. The scripts impose the crystal's symmetry and the acoustic sum rule, and find the modes."}, "notes": ["VASP calculated the vibrations at Γ from displacements in optB88-vdW, for the relaxed crystal."], "caution": "Some of these results are doubtful; see the notes after them.", "values": {"lowest_optical_vibration_at_Γ_in_cm⁻¹": -91, "highest_vibration_at_Γ_without_the_longitudinal_shift_in_cm⁻¹": 516}, "structure": {"cell": {"a": 5.792, "b": 10.015, "c": 6.321, "beta": 108.57}, "sites": [["Fe", "4g", 0, 0.1668, 0], ["P", "4i", 0.4357, 0, 0.8196], ["S", "4i", 0.2183, 0, 0.2333], ["S", "8j", 0.2632, 0.3173, 0.232]], "relaxed_in": "optB88-vdW", "starting_structure": "a measured one from the Crystallography Open Database"}, "notes_on_the_results": {"notes": ["Optical vibrations at Γ in cm⁻¹, each with the element that has the largest share of its kinetic energy: 91i (74% S), 133 (74% Fe), 155 (52% Fe), 178 (83% S), 179 (82% S), 199 (88% S), 205 (92% S), 223 (64% S), 228 (60% S), 233 (80% S), 236 (75% S), 251 (53% S), 260 (79% S), 260 (71% S), 262 (72% S), 286 (50% Fe), 286 (56% S), 289 (95% S), 303 (50% S), 304 (53% S), 324 (90% S), 371 (71% S), 434 (61% P), 435 (60% P), 464 (55% P), 466 (55% P), 516 (90% P). In a polar crystal these are the transverse frequencies.", "An imaginary frequency means that in optB88-vdW the crystal would distort along that vibration. Moving the atoms along the vibration at 91i cm⁻¹ would lower the space group to Cm.", "By site, the lowest vibration's kinetic energy is 47% S2, 27% S1 and 19% P.", "With an imaginary vibration, no element's frequency in step with its copies is given, nor the root mean square of all."], "on_the_method": {"caveats": ["An imaginary frequency means that in optB88-vdW the crystal would distort along that vibration."]}}, "run_times": {"this_calculation": ["VASP, optB88-vdW forces in one displaced cell for Γ phonons, 18 runs (10 atoms, 240 k-points): 2.4 to 6.5 min each on 16 vCPUs, summing to 76 min."]}}